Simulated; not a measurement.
{"formula": "CsICl2", "space_group": "R-3m", "property": "spin–orbit splittings at the band edges", "method": {"name": "r²SCAN with spin–orbit coupling", "program": "dft", "known_error": "In our tests on 11 semiconductors with no atom heavier than tellurium, r²SCAN's split-off energies were typically 5% under the measured ones (in Carrier and Wei, arXiv:cond-mat/0403409), while its gaps are usually too narrow, and its spin splittings have had only one test against measurement (Sakano et al., arXiv:1205.3005)."}, "notes": ["The bands, and so the gap, were made self-consistent with spin–orbit coupling, with no atom moved.", "The crystal has an inversion, which with time reversal keeps every level twofold, so no band's spins are split.", "Coordinates of k are in the reciprocal axes of the conventional cell.", "The remaining notes are on the crystal's structure and ground state.", "The gap of a halide in r²SCAN+rVV10 is typically 25 to 35% too narrow, by our tests."], "structure": {"cell": {"a": 6.219, "c": 12.279}, "sites": [["Cs", "3a", 0, 0, 0], ["I", "3b", 0, 0, 0.5], ["Cl", "6c", 0, 0, 0.2919]], "relaxed_in": "r²SCAN+rVV10", "starting_structure": "a measured one from the Crystallography Open Database"}, "values": {"r²SCAN_gap_without_the_coupling_eV": 2.48, "r²SCAN_gap_with_the_coupling_eV": 2.39, "valence_top_at": "zone-boundary point k = (0, 0, 1.5)", "conduction_bottom_at": "near k = (0, 0.01, 0.63)", "valence_spin_splitting_meV": 0, "valence_spin_splitting_coefficient_α_eV_Å": 0, "conduction_spin_splitting_meV": 0, "conduction_spin_splitting_coefficient_α_eV_Å": 0}, "ground_state": {"method": "r²SCAN+rVV10", "program": "dft", "energy_above_hull_meV_per_atom": 0, "magnetic_order": "none"}, "notes_on_the_results": {"notes": ["Without the coupling, neither edge is a threefold level that lies clear of the other bands, so no split-off energy is given."]}, "run_times": {"this_property": ["r²SCAN single point, 2 runs (4 atoms): 6 s (80 k-points) and 8 s (7×7×7 k-mesh) on 4 vCPUs (AMD EPYC).", "r²SCAN single point with band energies, 3 runs (4 atoms, 80 k-points): from 5 s (bands at 12 k-points) to 8 s (bands at 71 k-points) on 4 vCPUs (AMD EPYC), summing to 19 s.", "r²SCAN+SOC single point with band energies (4 atoms, 80 k-points, with a search for the band edges over many further k-points): 8 s on 16 vCPUs (AMD EPYC).", "Together these used 4.3 vCPU-minutes."]}}